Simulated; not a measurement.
{"formula": "MgI2", "space_group": "P-3m1", "property": "relaxed structure and ground state", "method": {"name": "MS2", "program": "VASP 6.6.1", "in_general": "The crystal is relaxed with density functional theory in VASP, a plane-wave PAW code, using MS2, a meta-GGA functional, with spin. DFT starts from a learned potential's guess (PET-MAD or PET-OMat) where that lies near the starting structure, and from the starting structure too where the guess goes far. A few collinear magnetic orders are tried wherever a moment survives, and the relaxation keeps the starting symmetry unless such an order lowers it. All this is at 0 K, for perfectly ordered crystals, without zero-point energy, spin–orbit coupling, a Hubbard U or long-range dispersion forces. VASP gives the energies, forces and stresses, and our own optimiser moves the atoms and the cell, with the stress corrected for the finite cutoff. In our tests, runs on one structure settled in states up to 0.17 eV per atom apart, and volumes were up to 8% too small.", "caveats": ["Spin–orbit coupling, which is left out, may narrow this gap. In our tests on 207 iodides, pooled over methods from PBE and r²SCAN to hybrids and G₀W₀, it took 0.2 eV off the gap in the median, and up to 0.5."]}, "structure": {"cell": {"a": 4.169, "c": 7.287}, "sites": [["Mg", "1a", 0, 0, 0], ["I", "2d", "1/3", "2/3", 0.2267]], "relaxed_in": "MS2", "starting_structure": "a measured one from the Crystallography Open Database", "before_relaxation": {"space_group": "P-3m1", "cell": {"a": 4.154, "c": 6.862}, "sites": [["Mg", "1a", 0, 0, 0], ["I", "2d", "1/3", "2/3", 0.2424]]}}, "values": {"volume_Å3_per_atom": 36.57, "density_g_per_cm3": 4.21, "formation_energy_eV_per_atom": -1.119, "band_gap_eV": 4.15, "least_direct_gap_eV": 4.59, "magnetic_order": "none"}, "measured": ["Measured at 150 K: a = 4.154 Å and c = 6.862 Å (Brogan et al., Acta Crystallographica C, 2003; COD 2013551). The relaxed volume is 7.0% larger. In the measured cell, the relaxed fractional coordinates put every atom within 0.11 Å of its measured place."], "notes_on_the_results": {"notes": ["Relaxed MgI₂: space group P-3m1, 3 atoms in the primitive cell, 36.57 Å³ per atom, 4.21 g/cm³", "Neighbours: Mg has 6 I at 2.92 Å [MgI₆ octahedron]. I has 3 Mg at 2.92 Å.", "The strongest bonds, judged by their lengths, form layers, and the shortest contact between those is I–I at 4.65 Å.", "Formation energy: −1.119 eV per atom, from hcp Mg (space group P6_3/mmc) and solid I₂ (space group Cmce).", "Magnetism: no moments survive from a start with parallel spins.", "Band gap (MS2): 4.15 eV, indirect, from Γ to a point near k = (0, 0.49, 0.32). The least direct gap is 4.59 eV, at a point near k = (0, 0.47, 0.19). Spin–orbit coupling, which is left out, may narrow this gap. In our tests on 207 iodides, pooled over methods from PBE and r²SCAN to hybrids and G₀W₀, it took 0.2 eV off the gap in the median, and up to 0.5. Here k is in the reciprocal axes of the conventional cell."]}, "run_times": {"this_calculation": ["VASP, MS2 single point (3 atoms, 75 k-points, spin-polarised, light settings): 41 s on 4 vCPUs (AMD EPYC).", "The learned potential PET-OMat, finite-difference Hessian to precondition DFT's relaxation, 2 runs (3 atoms): 8 to 9 s each on 4 vCPUs (AMD EPYC).", "VASP, MS2 relaxation, 2 runs (3 atoms): 90 s (75 k-points, 4 steps) and 2.2 min (196 k-points, 3 steps) on 4 vCPUs (AMD EPYC).", "VASP, MS2 single point with band energies (3 atoms, 144 k-points, bands at 90 k-points): 2.5 min on 4 vCPUs (Intel Xeon).", "Together these used 29 vCPU-minutes."]}}